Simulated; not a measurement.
{"formula": "Cs6H3Br2Cl", "space_group": "C2/m", "property": "relaxed structure and formation energy", "method": {"name": "r²SCAN+rVV10", "program": "dft"}, "notes": ["A learned potential took the relaxation's first steps, and DFT finished it. No distortion of lower symmetry was looked for, except any that an order of spins or orbitals brings, so the crystal may be unstable against one.", "The hull is built from a list of measured and predicted phases of these elements, in the same method. Most of those were relaxed by a learned potential and then loosely by DFT, which in a few left the potential's cell as it was.", "The formation energy leaves out zero-point energy, which matters with so much hydrogen.", "A label such as Cs1 counts that element's sites, in the structure's order.", "The formation energy is relative to bcc Cs, H₂ molecules, solid Br₂ and Cl₂ molecules.", "Our list of phases has no other structure of this formula, so none was compared.", "The gap in r²SCAN+rVV10 is typically 20 to 30% too narrow, by our tests."], "values": {"formation_energy_eV_per_atom": -1.189, "energy_above_hull_meV_per_atom": 38, "cohesive_energy_eV_per_atom": 2.52, "band_gap_eV": 3.38, "gap_is_direct": false, "least_direct_gap_eV": 3.44, "density_g_per_cm3": 3.62, "volume_Å3_per_atom": 38.07, "magnetic_order": "none", "dimensions_of_bonding": 3, "is_polar": false, "nearest_neighbours_Å": {"Cs–H": 3.18, "Cs–Cl": 3.46, "Cs–Br": 3.53}, "neighbours": {"Cs1": "3 H (1 at 3.19 and 2 at 3.21 Å) and 3 Br at 3.55 Å [CsH₃Br₃ octahedron, uneven bonds, angles 83 to 96°]", "Cs2": "3 H (2 at 3.18 and 1 at 3.26 Å), 1 Cl at 3.48 Å and 2 Br at 3.54 Å [CsH₃ClBr₂ octahedron, uneven bonds, angles 84 to 96°]", "Cs3": "3 H (1 at 3.21 and 2 at 3.28 Å), 2 Cl at 3.46 Å and 1 Br at 3.53 Å [CsH₃Cl₂Br octahedron, uneven bonds, angles 85 to 94°]", "H1": "6 Cs (2 at 3.19 and 4 at 3.28 Å)", "H2": "6 Cs (2 at 3.18, 3 at 3.21 and 1 at 3.26 Å)", "Br": "6 Cs (1 at 3.53, 2 at 3.54 and 3 at 3.55 Å)", "Cl": "6 Cs (4 at 3.46 and 2 at 3.48 Å)"}, "lowest_mixture_of_other_formulas": [{"formula": "CsH", "space_group": "Pm-3m", "share_of_atoms": 0.5, "formation_energy_eV_per_atom": -0.3, "structure_is_from": "the Materials Project"}, {"formula": "CsBr", "space_group": "Pm-3m", "share_of_atoms": 0.333, "formation_energy_eV_per_atom": -2.06, "structure_is_from": "the Materials Project"}, {"formula": "CsCl", "space_group": "Pm-3m", "share_of_atoms": 0.167, "formation_energy_eV_per_atom": -2.341, "structure_is_from": "the Materials Project"}], "energy_above_that_mixture_meV_per_atom": 38}, "structure": {"cell": {"a": 20.791, "b": 4.737, "c": 9.558, "beta": 103.92}, "sites": [["Cs", "4i", 0.1578, 0, 0.1057], ["Cs", "4i", 0.1717, 0, 0.5609], ["Cs", "4i", 0.4919, 0, 0.7593], ["H", "2a", 0, 0, 0], ["H", "4i", 0.3331, 0, 0.664], ["Br", "4i", 0.3332, 0, 0.1659], ["Cl", "2c", 0, 0, 0.5]], "relaxed_in": "r²SCAN+rVV10", "before_relaxation": {"source": "a calculated one from the Alexandria database", "space_group": "C2/m", "cell": {"a": 21.298, "b": 4.853, "c": 9.783, "beta": 103.8}, "sites": [["Cs", "4i", 0.1588, 0, 0.1016], ["Cs", "4i", 0.1707, 0, 0.5629], ["Cs", "4i", 0.4935, 0, 0.7571], ["H", "2a", 0, 0, 0], ["H", "4i", 0.3343, 0, 0.6647], ["Br", "4i", 0.3332, 0, 0.1673], ["Cl", "2c", 0, 0, 0.5]]}}, "notes_on_the_results": {"notes": ["The CsH in the mixture lies 7 meV per atom below a measured form, which is in space group Fm-3m (COD 9008622).", "No moments survive from a start with parallel spins.", "The band gap is indirect, from the zone-boundary point k = (0.5, 0.5, −0.5) to the zone-boundary point k = (1, 0, −0.5). The least direct gap lies at the zone-boundary point k = (1, 0, −0.5). Here k is in the reciprocal axes of the conventional cell."], "on_the_method": {"known_error": "On compounds with a large volume per atom in our tests, it missed measured formation enthalpies by 0.06 eV per atom and volumes by 1.7% on average. Its competing phases and elements may have used any of our builds. Put on one zero, their energies agreed within 0.13 meV per atom in nine of ten, but about one magnetic run in fifty ended in another state."}}, "run_times": {"relaxation_and_ground_state": ["The learned potential PET-MAD, first guess at the structure, which DFT may not use (12 atoms): 13 s on 4 vCPUs (Intel Xeon).", "r²SCAN+rVV10 single point (12 atoms, 25 k-points, spin-polarised): 24 s on 4 vCPUs (Intel Xeon).", "r²SCAN+rVV10 relaxation, 2 runs (12 atoms): 5 s (96 k-points, 2 steps) and 7 s (25 k-points, 6 steps) on 16 vCPUs (AMD EPYC).", "r²SCAN+rVV10 single point with band energies, 2 runs (12 atoms, 24 k-points): 5 s (bands at 59 k-points) and 16 s (bands at 75 k-points) on 16 vCPUs.", "r²SCAN+rVV10 single point with band energies (12 atoms, 24 k-points, bands at 11 k-points): 10 s on 4 vCPUs (Intel Xeon).", "Together these used 12 vCPU-minutes."]}}